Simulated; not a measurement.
{"formula": "Mn3FeNi12", "space_group": "P4/mmm", "property": "orbital make-up of the electronic states", "method": {"name": "r²SCAN, with Löwdin's projections of the states", "program": "our DFT code", "known_error": "In our tests on 61 crystals, our DFT code and VASP agreed within 0.05 eV on a centre and 1 point on a share nine times in ten, but another choice of orbitals often changes a share by 10 to 60% of itself, and typically moves a centre by 0.1 eV, or by 0.3 for an early metal's d and 0.7 for a metal's p."}, "notes": ["Our DFT code projects the states on free atoms' orbitals, made orthogonal by Löwdin's method, and our own script averages over energy, so counts and shares are approximate.", "A shell's centre is the mean energy of the middle 80% of its filled states, over all its element's atoms, and its marks are the means around their 10% and 90% points. Its count includes its share of the bonds, so a formally empty shell has one too.", "Energies are from the Fermi level, and states are counted down to −12 eV. A shell may have gaps between its marks, so its centre is a mean and needn't be a level. Weight in a distant band can pull a mark far out, and the centre too.", "Densities of states are of both spins, and are converged to about 5%, except beside narrow peaks and in dips. Those at the Fermi level are averaged over about 0.1 eV, so beside a steep edge they take in its tail.", "The rest of the states lies in shells that aren't named, such as most elements' outer s, or in no orbital, as between the atoms. Most metals' empty p shells aren't projected on, so their neighbours' counts and shares take in part of that weight.", "The remaining notes are on the crystal's structure and ground state.", "r²SCAN can give a metal moments that are too large, or that the real one lacks, and can choose the wrong order."], "values": {"filled_shells": {"Mn 3d": {"electrons_per_atom": 5.7, "centre_eV": -2.56, "lower_mark_eV": -4.6, "upper_mark_eV": -0.8}, "Fe 3d": {"electrons_per_atom": 6.6, "centre_eV": -3.64, "lower_mark_eV": -5.4, "upper_mark_eV": -1.3}, "Ni 3d": {"electrons_per_atom": 8.8, "centre_eV": -2.22, "lower_mark_eV": -4.1, "upper_mark_eV": -0.8}}, "states_at_the_fermi_level_per_eV_per_atom": 0.4, "mean_states_per_eV_per_atom_in_ranges_from_the_fermi_level": {"−1.5 to 0 eV": 1.76, "−0.3 to 0 eV": 0.43, "0 to 0.3 eV": 0.48, "0 to 1.5 eV": 0.54}, "shares_at_the_fermi_level_percent": {"Ni 3d": 73, "Mn 3d": 7, "Fe 3d": 2, "the rest": 19}, "states_at_the_fermi_level_per_eV_per_atom_of_its_element": {"Mn 3d": 0.14, "Fe 3d": 0.13, "Ni 3d": 0.38}}, "structure": {"cell": {"a": 3.539, "c": 14.16}, "sites": [["Mn", "1a", 0, 0, 0], ["Mn", "2g", 0, 0, 0.2508], ["Fe", "1b", 0, 0, 0.5], ["Ni", "1c", 0.5, 0.5, 0], ["Ni", "1d", 0.5, 0.5, 0.5], ["Ni", "2h", 0.5, 0.5, 0.2521], ["Ni", "4i", 0, 0.5, 0.1257], ["Ni", "4i", 0, 0.5, 0.3782]], "relaxed_in": "r²SCAN", "starting_structure": "a calculated one from the Alexandria database"}, "ground_state": {"method": "r²SCAN", "program": "our DFT code", "energy_above_hull_meV_per_atom": 0, "magnetic_order": "ferromagnetic"}, "notes_on_the_results": {"notes": ["Within 1.5 eV of the Fermi level the density of states, per eV and atom and averaged over about 0.1 eV, is highest (2.85) at −1.25 eV. Within 1.5 eV of the Fermi level it is lowest (0.40) at −0.05 eV."]}, "run_times": {"this_property": ["Our DFT code, r²SCAN single point with density of states (16 atoms, 300 k-points, 1,805-point k-mesh for the density of states, spin-polarised): 64 s on 16 vCPUs (AMD EPYC)."]}}